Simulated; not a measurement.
{"formula": "SnTeS4", "space_group": "P2/m", "property": "effective masses", "method": {"name": "r²SCAN+rVV10 without spin–orbit coupling or phonons, as the bare bands' conductivity masses, averaged over each edge's carriers at 300 K", "program": "The DFT code and BoltzTraP2 26.3.1", "known_error": "In our tests against HSE06 with spin–orbit coupling, r²SCAN's mean masses were 8% off for the electrons of 12 semiconductors and 13% off for the holes of nine, which were mostly too light."}, "notes": ["The layers lie in the ab plane.", "A carrier's mass is the harmonic mean over directions.", "The distance to the next band is the least at one k-point, among the states within 0.1 eV of the edge.", "Coordinates of k are in the reciprocal axes of the conventional cell.", "The remaining notes are on the crystal's structure and ground state.", "Without spin–orbit coupling, a narrow gap in r²SCAN+rVV10 of a compound of Sb, Te, Hg or Tl can be too wide as well as too narrow."], "caution": "Some of these results are doubtful; see the notes after them.", "values": {"electron_mass_mₑ": 0.46, "electron_masses_by_direction_mₑ": {"at 5° from the normal to the bc plane": 0.32, "along b": 0.53, "at 5° from c": 0.69}, "electron_mass_within_layers_mₑ": 0.4, "electron_density_of_states_mass_mₑ": 0.73, "effective_density_of_conduction_states_at_300_K_per_cm3": 1.6e+19, "conduction_bottom_at": "near k = (0.48, 0.5, −0.29)", "distance_to_the_next_conduction_band_eV": 0.98, "hole_mass_mₑ": 0.68, "hole_masses_by_direction_mₑ": {"at 12° from a": 0.45, "along b": 0.6, "at 12° from the normal to the ab plane": 2.0}, "hole_mass_within_layers_mₑ": 0.52, "hole_density_of_states_mass_mₑ": 3.6, "effective_density_of_valence_states_at_300_K_per_cm3": 1.7e+20, "valence_top_at": "near k = (0, 0.33, 0.5)", "distance_to_the_next_valence_band_eV": 0.89}, "structure": {"cell": {"a": 6.479, "b": 3.724, "c": 5.955, "beta": 89.96}, "sites": [["Sn", "1a", 0, 0, 0], ["Te", "1e", 0.5, 0.5, 0], ["S", "2m", 0.3214, 0, 0.2562], ["S", "2n", 0.1561, 0.5, 0.7513]], "relaxed_in": "r²SCAN+rVV10", "starting_structure": "a calculated one from the Open Quantum Materials Database"}, "ground_state": {"method": "r²SCAN+rVV10", "program": "dft", "energy_above_hull_meV_per_atom": 57, "magnetic_order": "none"}, "notes_on_the_results": {"notes": ["HSE06 puts the valence top near k = (0.39, 0.15, 0.32), so the holes' masses may differ from these.", "The remaining notes are on the crystal's structure and ground state.", "The crystal's relaxation moved far from the starting structure."]}, "run_times": {"this_property": ["r²SCAN+rVV10 single point with band energies, 2 runs (6 atoms, 60 k-points): 7 s (bands at 2 k-points) and 9 s (bands at 105 k-points) on 4 vCPUs (AMD EPYC).", "r²SCAN+rVV10 single point with band energies, 4 runs (6 atoms, 60 k-points): from 6 s (bands at 254 k-points) to 7 s (bands at 320 k-points) on 16 vCPUs (AMD EPYC), summing to 26 s.", "BoltzTraP2, band interpolation and Boltzmann transport (6 atoms, 3 bands, 607 irreducible k-points): 6 s on 4 vCPUs (AMD EPYC).", "Together these used 8.4 vCPU-minutes."]}}